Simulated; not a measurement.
{"formula": "MgPt7", "space_group": "Fm-3m", "property": "Bader charges", "method": {"name": "r²SCAN, with Bader's analysis of the density", "program": "our DFT code", "known_error": "In our tests on over 100 crystals, our DFT code's and VASP's mean charges of an element differed by 0.01 e in the median, and by about 0.3 e at most, in perchlorates, where our DFT code's match a calculation with all the electrons."}, "notes": ["Sites are numbered by element in the order of the structure's list, and are given only where an element's atoms differ by 0.05 e or more.", "A Bader charge is not an oxidation state: in a salt it's usually smaller, and in an alloy it also counts how the atoms share the space.", "Our own script averages the atoms' charges, and gives any maximum of the density on a bond between two like atoms of a non-metal or metalloid to those atoms.", "Electrons between the atoms, as in an electride, count as an atom's unless the density has a maximum there.", "The values leave out spin–orbit coupling."], "values": {"mean_charges_e": {"Mg": 1.67, "Pt": -0.24}, "charges_of_unlike_sites_e": {"Pt1": 0.0, "Pt2": -0.28}, "mean_basin_volumes_Å3": {"Mg": 4.9, "Pt": 16.7}}, "structure": {"cell": {"a": 7.867}, "sites": [["Mg", "4a", 0, 0, 0], ["Pt", "4b", 0.5, 0.5, 0.5], ["Pt", "24d", 0, 0.25, 0.25]], "relaxed_in": "r²SCAN", "starting_structure": "a calculated one from the Materials Project"}, "ground_state": {"method": "r²SCAN", "program": "our DFT code", "energy_above_hull_meV_per_atom": 0, "magnetic_order": "none"}, "run_times": {"this_property": ["Our DFT code, r²SCAN single point with Bader charges (8 atoms, 9×9×9 k-mesh): 15 s on 4 vCPUs (Intel Xeon)."]}}